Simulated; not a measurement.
{"formula": "CaSiO3", "space_group": "P2_1/c", "property": "point defect", "of": {"defect": "C on O's site", "site": ["O", "4e", 0.2725, 0.1242, 0.39]}, "method": {"name": "r²SCAN supercell at one k-point, searched from several starting structures in PBEsol, relaxed in VASP, given its energies by single points in our DFT code, corrected for its size, and set against HSE06's band edges", "program": "VASP 6.6.1 for the supercells' structures, with our DFT code for their energies, our DFT code for the band edges and the permittivity, and pydefect 0.10.1 for the correction", "known_error": "Twenty-four acceptors' levels were 0.26 eV from measured ones on average, and mostly too deep; formation energies were 0.5 eV off for Schottky and Frenkel pairs, nearly all in halides, and a like calculation of neutral oxygen vacancies was 0.8 eV off. All those tests but the oxygen vacancies' had VASP's energies for the supercells, and not our DFT code's. The cells weren't relaxed again in our DFT code, which would usually change the energies only slightly. A capture's relaxation and emission peak are more sensitive to that."}, "notes": ["The remaining notes are on the crystal's structure and ground state.", "The gap in r²SCAN is typically 20 to 30% too narrow, by our tests."], "caution": "Some of these results are doubtful; see the notes after them.", "values": {"host_band_gap_eV": 6.71, "stable_charges": null, "transition_levels": [{"charges": "+4/+3", "above_valence_band_eV": 1.34, "below_conduction_band_eV": 5.36}, {"charges": "+3/+2", "above_valence_band_eV": null, "below_conduction_band_eV": null}, {"charges": "+2/+1", "above_valence_band_eV": null, "below_conduction_band_eV": null}, {"charges": "+1/0", "above_valence_band_eV": 2.69, "below_conduction_band_eV": 4.02}, {"charges": "0/-1", "above_valence_band_eV": 3.86, "below_conduction_band_eV": 2.85}, {"charges": "-1/-2", "above_valence_band_eV": 5.21, "below_conduction_band_eV": 1.5}], "formation_energy_with_fermi_level_at_valence_band_top_eV": {"+4": null, "+3": null, "+2": null, "+1": null, "0": 3.88, "-1": 7.75, "-2": 12.95}, "formation_energy_with_fermi_level_in_mid_gap_eV": 3.88, "growth_for_these_energies": {"favours_the_defect": "most", "chemical_potentials_from_elements_at_0_K_eV": {"C": 0.0, "O": -4.43}, "in_equilibrium_with": ["elemental C", "solid SiC from the Materials Project", "solid Ca₈Si₅O₁₈ from the Materials Project"]}, "unpaired_electrons": {"+4": 0, "+3": 1, "+2": 0, "+1": null, "0": 2, "-1": 1, "-2": 0}}, "structure": {"cell": {"a": 7.075, "b": 7.32, "c": 15.417, "beta": 95.51}, "sites": [["Ca", "4e", 0.0289, 0.1246, 0.2527], ["Ca", "4e", 0.2601, 0.6266, 0.5998], ["Ca", "4e", 0.2632, 0.1218, 0.602], ["Si", "4e", 0.2306, 0.1584, 0.9075], ["Si", "4e", 0.2306, 0.5924, 0.9076], ["Si", "4e", 0.4434, 0.6238, 0.3015], ["O", "4e", 0.0346, 0.6392, 0.8494], ["O", "4e", 0.0358, 0.1124, 0.8479], ["O", "4e", 0.2337, 0.1223, 0.0092], ["O", "4e", 0.2369, 0.6278, 0.0099], ["O", "4e", 0.2725, 0.1242, 0.39], ["O", "4e", 0.2997, 0.6238, 0.2144], ["O", "4e", 0.3299, 0.1253, 0.201], ["O", "4e", 0.4063, 0.6967, 0.8644], ["O", "4e", 0.4076, 0.0556, 0.8642]], "relaxed_in": "r²SCAN", "starting_structure": "a measured one from the Crystallography Open Database"}, "ground_state": {"method": "r²SCAN", "program": "our DFT code", "energy_above_hull_meV_per_atom": 0, "magnetic_order": "none"}, "notes_on_the_results": {"notes": ["Charges from +4 to −2 were calculated, in a supercell of 120 atoms whose images lie 10.2 Å apart. There, at one mean-value k-point, away from Γ, VASP relaxed 24 defect structures with PBEsol, and then, with r²SCAN, the best at each charge that the defect held. A relaxation stops, often at its first step in the second functional, once it is predicted to gain under 4 meV more in the first or 8 meV in the second, and that gain is counted. One that runs out of steps may have up to 50 meV left. The size correction (after Kumagai and Oba) uses a static permittivity of 6.8 to 7.3 by axis. Of three sites it is on the one that is lowest at a charge of −2, by 1.29 and 1.69 eV in PBEsol. Its other charges were started only there, and on another site its levels may differ. Of the nine sites that O has, only three were calculated.", "Aligned by the mean electrostatic potential, HSE06's valence-band top lies 0.81 eV below r²SCAN's, and its conduction-band bottom 0.30 eV above r²SCAN's, whose gap is 5.60 eV with the supercell's settings. Unless it is said below, a deep level stays put while those edges move, so its depth changes by that edge's shift.", "The formation energies and levels are from single points in our DFT code with r²SCAN, at the same k-point, on the structures that VASP relaxed: the perfect cell's and the defect's at charges of +4, +3, +2, +1, 0, −1 and −2. The elements' energies are our DFT code's too, as the chemical potentials are. The structures, the spins, the orbitals that decide which states count and the relaxation that follows a capture are VASP's. So are r²SCAN's own gap and band edges above, and the energy by which the perfect crystal traps a carrier, which therefore compares only roughly with the energies here.", "At a charge of −2, it has 2 Si at 1.73 Å, where O had 2 Si at 1.64 Å, and lies 0.5 Å off the site. At a charge of −1, with one unpaired electron and 69% of the atoms' spin on one C, it has 2 Si at 1.78 Å, where O had 2 Si at 1.64 Å, and lies 0.5 Å off the site. At a charge of 0, with two unpaired electrons and 70% of the atoms' spin on one C, it has 2 Si at 1.79 Å, where O had 2 Si at 1.64 Å. At a charge of +1, with one unpaired electron and 68% of the atoms' spin on one C, it has 1 O at 1.47 Å, where O had 2 Si at 1.64 Å (of which 2 Si are now 1.87 Å away), and lies 0.7 Å off the site, and one O atom has moved 0.9 Å towards the defect's site. At a charge of +3, with one unpaired electron and 63% of the atoms' spin on one C, it has 2 O at 1.37 Å, where O had 2 Si at 1.64 Å (of which 2 Si are now 1.87 to 2.40 Å away), and lies 1.4 Å off the site, and one O atom has moved 1.7 Å towards the defect's site.", "The closed shell at a charge of +2 came out unstable beside a stable open one, from whose structure it wasn't started. So a lower form or spin of it may have been missed, and its energy and levels aren't settled.", "O₂ is taken as no richer than at 1000 K and 1 bar, and all else is at 0 K. With the Fermi level near enough to the valence-band top, or less than 0.23 eV below the conduction-band bottom, its energy may be below zero, and if so it would form until it had pushed the Fermi level back.", "The size correction reaches 3.1 eV, so the energy at a charge of +4 and +3 is less sure. By this method, the last hole at a charge of +4 is bound hardly more deeply, if at all, than one that traps itself in the perfect crystal, which gains 1.19 eV with its self-interaction avoided. So it may belong or pass to the host, and that charge may not be stable. Its structure at a charge of +4 and +2 isn't described here, and may differ by bonds that are broken or made. No charge more positive than +4 was calculated, though it may reach one, so a level may be missing, and the formation energy too high. Each charge's spin was chosen at a k-point that splits degenerate levels, and in PBEsol unless another came close there, so a higher one may be the true one. Only the nearest neighbours are listed, so longer bonds may be left out. HSE06 often makes so wide a gap too narrow, by a few tenths of an eV or, in the widest, by over 2 eV, so levels may lie further from one edge or both than is given, and one just inside the true gap may be missed. The edges' error also passes into the formation energies of charged states, and of those with a shallow or localised carrier.", "At one or more charges, the potentials at the distant atoms, on which the correction for the supercell's size is aligned, disagree among themselves. So that correction is unusually uncertain there, and the values that it's likeliest to spoil aren't given.", "With two or more holes, this defect may have a lower structure than the search found, since the atoms around it can then bond or move in more ways than were tried. So the values that this is likeliest to change aren't given, and the others are for the structures that were found."]}, "run_times": {"this_property": ["Our DFT code, r²SCAN single point (60 atoms, 18 k-points): 12 s on 16 vCPUs (AMD EPYC).", "Our DFT code, r²SCAN single point, 8 runs (120 atoms, 1 k-point): from 54 s (charged cell) to 2.2 min (spin-polarised, charged cell) on 4 vCPUs (Intel Xeon), summing to 12 min.", "Our DFT code, HSE06 single point with band energies (60 atoms, 8 k-points, bands at 1 k-point): 2.9 min on 32 vCPUs (AMD EPYC).", "Our DFT code, r²SCAN single point with band energies (60 atoms, 24 k-points, bands at 4 k-points): 21 s on 16 vCPUs (AMD EPYC).", "Our DFT code, r²SCAN DFPT Γ-point phonons, permittivity and Born charges with their ground state (60 atoms, 18 k-points, further k-points of its own for the field's response): 5.3 min on 16 vCPUs (AMD EPYC).", "pydefect, finite-size charge corrections, 27 runs: 2 to 4 s each on 4 vCPUs, summing to 72 s.", "Its runs, timed or not, include those on the perfect crystal, and any on an element, but not those behind its hull of competing phases."]}}